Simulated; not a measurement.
{"formula": "AgAu2F8", "space_group": "P2_1/c", "property": "magnetic ordering temperature, exchange couplings and magnons", "method": {"name": "r²SCAN fit to collinear orders' energies, with a classical Monte Carlo", "program": "The DFT code and UppASD 6.0.2", "known_error": "On insulators in our tests, it came within a quarter of the measured ordering temperature for 8 of 17, and was mostly too high."}, "notes": ["These values belong to the calculated collinear order, which may well not be the real one, and another order would have others.", "The couplings are from the energies of collinear orders, with the relaxed crystal held. 13 runs were made, in cells of up to 44 atoms. The k-meshes have 32 to 64 points.", "The Curie–Weiss temperature is much rougher than an ordering temperature, and can have the wrong sign where couplings compete.", "With the same couplings, quantum spins S would have mean-field and Curie–Weiss temperatures (S + 1)/S times as large as these classical ones.", "The values leave out spin–orbit coupling.", "The remaining notes are on the crystal's structure and ground state.", "r²SCAN can choose the wrong magnetic order, or give one to a crystal that really has none."], "caution": "Some of these results are doubtful; see the notes after them.", "values": {"curie_temperature_K": null}, "structure": {"cell": {"a": 5.247, "b": 10.977, "c": 7.234, "beta": 130.4}, "sites": [["Ag", "2a", 0, 0, 0], ["Au", "4e", 0.2473, 0.1791, 0.5285], ["F", "4e", 0.0538, 0.7236, 0.7559], ["F", "4e", 0.0964, 0.0277, 0.3425], ["F", "4e", 0.4027, 0.172, 0.2119], ["F", "4e", 0.4624, 0.585, 0.6698]], "relaxed_in": "r²SCAN", "starting_structure": "a measured one from the Crystallography Open Database"}, "ground_state": {"method": "r²SCAN", "program": "dft", "energy_above_hull_meV_per_atom": 0, "magnetic_order": "ferromagnetic", "kind_of_order_is_decided_in_this_method": false}, "notes_on_the_results": {"notes": ["This fit gave KCuF₃ five times its measured temperature, so with spins on Ag none of the figures below is given as a value.", "They are fitted to E = −Σ J e·e over pairs of unit vectors, so a positive J favours parallel spins. There are 5 couplings, out to 7.2 Å, which take in those of longer bonds. The fit misses the energies by 0.00 meV per spin, where those energies span 1.1 meV per spin. The spins are Ag 1.0 μB, by the orders' net moments.", "The chief couplings in meV, each with the first atom's number of such neighbours: Ag–Ag +0.01 (2 at 5.25 Å), +0.37 (2 at 5.54 Å), +0.09 (4 at 6.57 Å), 0.00 (4 at 6.79 Å), −0.02 (2 at 7.23 Å).", "All of one atom's couplings add up to: Ag +1.08 meV.", "In the model this order is stable against every small turn, so no spiral, canting or other order lies lower.", "In a classical Monte Carlo (UppASD) it orders at 2.5 K, against 4.2 K in mean field. The Curie–Weiss temperature is +4.2 K.", "Magnons, by UppASD's linear spin-wave theory without anisotropy: their band is 4.4 meV wide, and the stiffness D of ħω = Dq² is 7.7 meV Å², the geometric mean of three principal values that run from 1.8 to 24. That is an exchange stiffness A of 0.02 pJ/m.", "The remaining notes are on the crystal's structure and ground state.", "The magnetic order is undecided, since the lowest states are too close to rank with confidence.", "The gap depends on the order: in r²SCAN and on the same k-points, another state, with opposed spins and no net moment, has a gap that is 0.09 eV wider.", "Without a U, the gap in r²SCAN of a compound with moments on an open d shell can be several times too narrow."]}, "run_times": {"this_property": ["r²SCAN single point, 13 runs (spin-polarised): from 16 s (22 atoms, 64 k-points) to 2.2 min (44 atoms, 45 k-points) on 16 vCPUs, summing to 13 min.", "UppASD, classical Heisenberg Monte Carlo temperature scan with the model's ground state and spin waves (2 spins and 14 couplings per cell, supercells of some thousands of spins): 14 s on 16 vCPUs (Intel Xeon).", "Together these used 3.4 vCPU-hours."]}}